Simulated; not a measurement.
{"formula": "HfTi2IrAu2Al3", "space_group": "Amm2", "property": "optical response and colour of a metal", "method": {"name": "r²SCAN", "program": "dft", "known_error": "In our tests on 21 metals, its reflectance near 633 nm missed the measured one by 4 percentage points in the median, but by 19 to 28 in copper, TiN and AuAl₂, and in an earlier test by 38 in VN."}, "notes": ["The spectrum is that of independent particles, without local fields or spin–orbit coupling. The free electrons' damping isn't calculated, but taken as 0.1 eV. The transitions between bands are smeared by 0.1 eV, and their lifetimes, which would smooth peaks and dips, are left out.", "A reflectance is a flat surface's at normal incidence, and the colour is that of its mirror reflection in daylight. They and ε are means over polarisations. The film is free-standing and has that mean ε, and the sunlight is AM1.5G. The sphere is far smaller than the wavelength, and a value for a range is a mean over photon energy.", "r²SCAN puts the filled d bands of Au too high, so any transitions from them begin too low, in a true metal by some tenths of an eV.", "The lowest plasmon is taken as the first energy at which ε₁ rises through zero with an ε₂ under 2, or under 5 if that zero is sharp. The strongest peak of energy loss can lie far higher. Over 8 eV ε₁ often grazes zero, so the plasmon can be many eV wide, and another zero could have counted. Its energy hasn't been tested against measurement."], "structure": {"cell": {"a": 4.038, "b": 11.472, "c": 6.562}, "sites": [["Hf", "2a", 0, 0, 0], ["Ti", "4d", 0, 0.2023, 0.389], ["Ir", "2a", 0, 0, 0.5816], ["Au", "4e", 0.5, 0.1698, 0.0908], ["Al", "2b", 0.5, 0, 0.3451], ["Al", "4e", 0.5, 0.1217, 0.7097]], "relaxed_in": "r²SCAN", "starting_structure": "a calculated one from the Open Quantum Materials Database"}, "values": {"unscreened_plasma_energy_of_free_electrons_eV": 2.58, "least_unscreened_plasma_energy_over_polarisations_eV": 1.96, "polarisation_of_plasmon_and_onset": "along a", "lowest_plasmon_eV": 15.6, "interband_onset_eV": null, "reflectance_percent": {"450 nm": 50, "550 nm": 52, "633 nm": 56, "650 nm": 56}, "permittivity_at_633_nm": {"ε1": -0.26, "ε2": 23}, "interband_ε2": {"0.5 eV": 39, "0.75 eV": 33, "1 eV": 39, "1.25 eV": 32, "1.5 eV": 29, "2 eV": 22, "3 eV": 13, "5 eV": 8.9}, "plasmonic_quality_−ε1/ε2_at_633_nm": 0.01, "colour_CIELAB": {"L*": 77, "a*": 2, "b*": 3, "C*": 3}, "sunlight_absorbed_by_an_opaque_piece_percent": 45, "daylight_through_a_10_nm_film_percent": 24, "width_of_hyperbolic_range_eV": 0.0, "absorption_of_a_small_sphere_in_water_um2_per_um3": {"400 to 700 nm": 15, "700 to 1350 nm": 4.4}, "mean_interband_ε2_from_800_to_2500_nm": 34}, "ground_state": {"method": "r²SCAN", "program": "dft", "energy_above_hull_meV_per_atom": 20, "magnetic_order": "none"}, "notes_on_the_results": {"notes": ["The free electrons' plasma energy is 2.58 eV (3.5 along a, 2.0 along b and 2.0 along c). The plasmon is given for light polarised along a, where the crystal conducts best. That polarisation's ε₁ first rises through zero at 0.77 eV, but with an ε₂ of 25 that is too damped to count as a plasmon. The lowest zero that is sharp, or has little loss, is the plasmon at 15.60 eV.", "For light polarised along a, the ε₂ of the transitions between bands is already over 1 at 0.3 eV, the lowest energy that is looked at, so no onset is given. A clear window, in which it stays under 1 just above the plasmon, is looked for only where the plasmon lies under 5 eV.", "At 633 nm, by axis, ε is 1.6 + 19i along a, −1.1 + 26i along b and −1.3 + 23i along c. Depending on the polarisation, it reflects 51% along a, 59% along b and 57% along c, a contrast of 7 points by the unrounded values.", "The absorption of a small sphere of it in water has no strong, clear peak between 0.5 and 5 eV, but rises to 56 μm² per μm³ by 5 eV. The sphere's plasmon needs ε₁ near −3.5 and a small ε₂.", "From 1.75 eV to 3.81 eV, ε₁ is negative for one polarisation and positive for another, and that is the widest of several such stretches. But to count as hyperbolic it has to be larger in size than ε₂ in both, and no such range is 0.05 eV wide. Within that stretch it comes nearest at 2.72 eV, where ε is 3.7 + 16i along a, −1.4 + 16i along b and −2.7 + 15i along c."]}, "run_times": {"this_property": ["r²SCAN single point with independent-particle optics (9 atoms, 420 k-points, 210-point k-mesh for the optics, 124 bands, k·p interpolation between the k-points): 1.9 min on 4 vCPUs (AMD EPYC)."]}}